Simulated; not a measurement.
{"formula": "Sr3ScCrO6", "space_group": "R-3c", "property": "magnetic ground state among collinear orders", "method": {"name": "r²SCAN+U (U = 1 eV on Cr)", "program": "dft", "known_error": "On oxides and halides with a U in our tests, it told rightly whether a magnet has a net moment or is an antiferromagnet in 158 of 184, missed measured ordered moments by 0.3 μB on average, and gave an order to 10 of 11 that really have none."}, "notes": ["The moments are spins alone, and a site's is that within a sphere whose radius is about 0.4 of its atom's shortest bond.", "In our tests on oxides, the gap in r²SCAN with a U missed measured ones by 0.5 eV on average, and was about as often too wide as too narrow."], "caution": "Some of these results are doubtful; see the notes after them.", "structure": {"cell": {"a": 9.695, "c": 10.925}, "sites": [["Sr", "18e", 0.366, 0, 0.25], ["Sc", "6a", 0, 0, 0.25], ["Cr", "6b", 0, 0, 0], ["O", "36f", 0.0195, 0.1699, 0.3846]], "relaxed_in": "r²SCAN+U (U = 1 eV on Cr)", "starting_structure": "a calculated one from the Materials Cloud three-dimensional crystals database, as copied in the data set Massive Atomic Diversity"}, "values": {"magnetic_order": "antiferromagnetic", "kind_of_order_is_decided_in_this_method": true, "net_moment_μB_per_formula_unit": 0.0, "site_moments_μB": {"Cr": [2.39, -2.39]}, "list_of_orders": [{"order": "the ground state's order (spins opposed in all of the Cr–Cr pairs at 5.46 Å, all at 5.89 Å and none at 6.68 Å)", "energy_meV_per_magnetic_atom": -7.2}, {"order": "spins opposed in all of the Cr–Cr pairs at 5.46 Å, 1/3 at 5.89 Å and 2/3 at 6.68 Å", "energy_meV_per_magnetic_atom": -6.9}, {"order": "spins opposed in half of the Cr–Cr pairs at 5.46 Å, half at 5.89 Å and all at 6.68 Å", "energy_meV_per_magnetic_atom": -4.2}, {"order": "spins opposed in half of the Cr–Cr pairs at 5.46 Å, half at 5.89 Å and 1/3 at 6.68 Å", "energy_meV_per_magnetic_atom": -3.8}, {"order": "parallel spins", "energy_meV_per_magnetic_atom": 0}]}, "ground_state": {"method": "r²SCAN+U", "program": "dft", "energy_above_hull_meV_per_atom": 0}, "notes_on_the_results": {"notes": ["By their coarse meshes of k-points, the list's energies can be several meV off.", "Spins are opposed in all of the Cr–Cr pairs at 5.46 Å and in all at 5.89 Å. The spins form alternating (101) layers, 3.3 Å apart.", "This is the lowest state found from seven collinear starts. The list's distances and energies, per Cr, are from rougher runs with fewer k-points, on the structure relaxed from parallel spins. With the full k-points, and relaxed only where that promised a gain, this state lies 7.2 meV per Cr below parallel spins. The list leaves out further states, from −1.1 up."]}}